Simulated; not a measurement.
{"formula": "ZrTi2Pd", "space_group": "P4/mmm", "property": "relaxed structure and formation energy", "method": {"name": "r²SCAN", "program": "dft", "known_error": "On alloys and other crystals with few anions or none in our tests, it missed measured formation enthalpies by 0.05 eV per atom and volumes by 1.5% on average. Its competing phases and elements may have used any of our builds. Put on one zero, their energies agreed within 0.13 meV per atom in nine of ten, but about one magnetic run in fifty ended in another state."}, "notes": ["A learned potential took the relaxation's first steps, and DFT finished it. No distortion of lower symmetry was looked for, except any that an order of spins or orbitals brings, so the crystal may be unstable against one.", "The hull is built from a list of measured and predicted phases of these elements, in the same method. Most of those were relaxed by a learned potential and then loosely by DFT, which in a few left the potential's cell as it was.", "In our tests the cohesive energies of 22 transition metals missed by 0.4 eV per atom on average, and a compound carries its elements' errors in proportion.", "The states at the Fermi level are averaged over about 0.1 eV.", "The formation energy is relative to ω-Zr (lower in r²SCAN than its usual form), ω-Ti (lower in r²SCAN than its usual form) and fcc Pd (ferromagnetic in r²SCAN, unlike the real metal; the moments lower that metal by about 10 meV per Pd atom).", "Our list of phases has no other structure of this formula, so none was compared."], "values": {"formation_energy_eV_per_atom": -0.273, "energy_above_hull_meV_per_atom": 81, "cohesive_energy_eV_per_atom": 5.06, "band_gap_eV": 0.0, "states_at_fermi_level_per_eV_per_atom": 0.94, "unenhanced_sommerfeld_coefficient_mJ_per_K2_per_mol_of_atoms": 2.22, "density_g_per_cm3": 6.88, "volume_Å3_per_atom": 17.7, "magnetic_order": "none", "dimensions_of_bonding": 3, "is_polar": false, "nearest_neighbours_Å": {"Ti–Pd": 2.74, "Zr–Ti": 2.97}, "neighbours": {"Zr": "8 Ti at 2.97 Å and 4 Zr at 3.17 Å", "Ti": "4 Pd at 2.74 Å, 4 Zr at 2.97 Å and 5 Ti (1 at 3.15 and 4 at 3.17 Å)", "Pd": "8 Ti at 2.74 Å and 4 Pd at 3.17 Å"}, "shortest_distances_of_other_pairs_Å": {"Zr–Pd": 3.53}, "lowest_mixture_of_other_formulas": [{"formula": "Ti3Pd", "space_group": "Pm-3n", "share_of_atoms": 0.5, "formation_energy_eV_per_atom": -0.342, "structure_is_from": "the Materials Project"}, {"formula": "Zr2Pd", "space_group": "I4/mmm", "share_of_atoms": 0.375, "formation_energy_eV_per_atom": -0.49, "structure_is_from": "the Materials Project"}, {"formula": "Ti", "share_of_atoms": 0.125}], "energy_above_that_mixture_meV_per_atom": 81}, "structure": {"cell": {"a": 3.166, "c": 7.066}, "sites": [["Zr", "1a", 0, 0, 0], ["Ti", "2h", 0.5, 0.5, 0.2772], ["Pd", "1b", 0, 0, 0.5]], "relaxed_in": "r²SCAN", "before_relaxation": {"source": "a calculated one from the Alexandria database", "space_group": "P4/mmm", "cell": {"a": 3.171, "c": 7.096}, "sites": [["Zr", "1a", 0, 0, 0], ["Ti", "2h", 0.5, 0.5, 0.2747], ["Pd", "1b", 0, 0, 0.5]]}}, "notes_on_the_results": {"notes": ["No lower state came from starting with parallel or opposed spins. The first, coarse run had moments, which died in the relaxation."]}, "run_times": {"relaxation_and_ground_state": ["The learned potential PET-MAD, first guess at the structure, which DFT may not use (4 atoms): 10 s on 4 vCPUs (Intel Xeon).", "r²SCAN single point, 17 runs: from 5 s (4 atoms, 432 k-points, light settings) to 15 s (8 atoms, 216 k-points, spin-polarised, light settings) on 4 vCPUs (AMD EPYC), summing to 2.6 min.", "r²SCAN relaxation, 2 runs (4 atoms, 512 k-points, spin-polarised, 5 steps): 12 to 14 s each on 4 vCPUs (AMD EPYC).", "r²SCAN relaxation (4 atoms, 2,904 k-points, 6 steps): 11 s on 16 vCPUs (AMD EPYC).", "r²SCAN single point with band energies (4 atoms, 600 k-points, bands at 288 k-points): 12 s on 4 vCPUs (AMD EPYC).", "Together these used 16 vCPU-minutes."]}}